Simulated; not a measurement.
{"formula": "Sc2Co7", "space_group": "C2/m", "property": "magnetic ground state among collinear orders", "method": {"name": "r²SCAN", "program": "dft", "known_error": "On metals of V to Ni other than oxides and halides in our tests, it told rightly whether a magnet has a net moment or is an antiferromagnet in 82 of 96, made strong magnets' net moments 14% too large on average, and gave moments to 13 of 22 that have no magnetic order. Its competing phases and elements may have used any of our builds. Put on one zero, their energies agreed within 0.13 meV per atom in nine of ten, but about one magnetic run in fifty ended in another state."}, "notes": ["The moments are spins alone, and a site's is that within a sphere whose radius is about 0.4 of its atom's shortest bond.", "A label such as Co1 counts that element's sites, in the structure's order.", "Moments that are too large can reverse the polarisation's sign, as they do in iron.", "r²SCAN puts the magnetic metals Cr, Fe and Co too low in energy beside many of their compounds, so one that has been made can seem unstable, most of all where that element is among its competing phases.", "In our tests r²SCAN made most magnetic metals' net moments too large, a few by over half. A weak moment can be several times too large, and even a large one may not be real."], "caution": "Some of these results are doubtful; see the notes after them.", "structure": {"cell": {"a": 4.686, "b": 8.212, "c": 6.232, "beta": 103.68}, "sites": [["Sc", "4i", 0.404, 0, 0.7345], ["Co", "2a", 0, 0, 0], ["Co", "4e", 0.25, 0.25, 0], ["Co", "8j", 0.1193, 0.1694, 0.3464]], "relaxed_in": "r²SCAN", "starting_structure": "a calculated one, made by putting other elements into a structure from the Materials Project or the Crystallography Open Database and relaxing it with the learned potential PET-OMat"}, "values": {"magnetic_order": "ferromagnetic", "kind_of_order_is_decided_in_this_method": true, "net_moment_μB_per_formula_unit": 10.42, "magnetisation_T": 1.04, "site_moments_μB": {"Sc": -0.36, "Co1": 1.71, "Co2": 1.79, "Co3": 1.81}, "spin_polarisation_at_fermi_level_percent": -55, "list_of_orders": [{"order": "parallel spins", "energy_meV_per_magnetic_atom": 0}, {"order": "spins opposed in none of the Co2–Co2 pairs at 2.35 Å, none of the Co1–Co2 pairs at 2.36 Å, all of the Co3–Co3 pairs at 2.41 Å and none of the Co2–Co3 pairs at 2.47 Å", "energy_meV_per_magnetic_atom": 93}, {"order": "spins opposed in none of the Co2–Co2 pairs at 2.35 Å, half of the Co1–Co2 pairs at 2.36 Å, none of the Co3–Co3 pairs at 2.41 Å and none of the Co2–Co3 pairs at 2.47 Å", "energy_meV_per_magnetic_atom": 97}, {"order": "spins opposed in all of the Co2–Co2 pairs at 2.35 Å, half of the Co1–Co2 pairs at 2.36 Å, none of the Co3–Co3 pairs at 2.41 Å and none of the Co2–Co3 pairs at 2.47 Å", "energy_meV_per_magnetic_atom": 216}]}, "ground_state": {"method": "r²SCAN", "program": "dft", "energy_above_hull_meV_per_atom": 42}, "notes_on_the_results": {"notes": ["By their coarse meshes of k-points, the list's energies can be several meV off.", "The polarisation is averaged over about 0.1 eV, and is negative since it favours the minority spin.", "The search of magnetic orders also led to another form, with space group Fmmm and 13.02 Å³ per atom, which is 16 meV per atom lower. That form is ferromagnetic, with moments of up to 1.85 μB within atomic spheres.", "Another structure of this formula, one built by analogy with a form of Sc₂Ni₇, in space group P6_3/mmc, lies 17 meV per atom below the crystal.", "The opposed moments on Sc are too small to count in the order's name, and over 0.5 μB they would make it ferrimagnetic.", "This is the lowest state, but for one that is told of below, found from 14 collinear starts. The list's distances and energies, per Co, are from rougher runs with fewer k-points, on the structure relaxed from parallel spins. With the two compared states relaxed and with the full k-points, the best other state lies 58 meV per Co higher. The list leaves out further states, from +140 up.", "The best other state, which lay at +93 meV per Co in the rougher runs, has relaxed into a structure that differs from the ground state's by a strain of up to 5.4% and shifts of up to 0.12 Å. A start with parallel spins that is relaxed from there ends in another form, 16 meV per atom below the one whose results are given here. So the difference between the orders holds a change of structure, and isn't only a coupling of the spins."]}}